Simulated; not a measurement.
{"film": "amorphous Al₃O₃N", "guest": "La", "charge": "+3", "method": "Plane-wave PAW DFT in our DFT code, at Γ, in fixed periodic cells with one added atom of the guest. Many starts were proposed by a learned potential, and r²SCAN found every structure here, with a cutoff of 330 eV, coarse grids and a held total spin. Energies are single points at those structures, with a free spin and the program's search for lower electronic states, in r²SCAN, r²SCAN+rVV10 and PBEsol at 570 eV, and in HSE06 and DD-PBE0 at 510 eV. (The cutoffs are smooth, and the program's warnings quote their upper ends, 10% higher.) Another method may prefer another site, spin or path than r²SCAN's. DD-PBE0 is PBE0 with 1/ε∞ of exact exchange, here 0.31. A full shell with a wide gap was tested for a magnetic state only in r²SCAN. There is no spin–orbit coupling, and no thermal or zero-point term. A cell's highest filled and lowest empty Kohn–Sham levels are given where they lie at the guest, shifted for its images, which can put them outside the gap.", "cells": "The film is modelled by 6 periodic cells, with no surface, which were chosen from 12 for a low energy and a wide gap. First the learned potential PET-MAD-S 1.6 quenched them from the melt at a median rate of about 60 K/ps, with springs to keep hot anions from pairing. r²SCAN, in an earlier build of our DFT code, then aged each by keeping whichever of over 100 local disturbances lowered it, and r²SCAN+rVV10 relaxed it to zero stress. This record uses 2 of them.", "check_against_measurements": "This film and charge haven't been checked. In the method's main check, which it missed, singly charged ions' barriers in SiO₂ and As₂Se₃ were about a quarter too low. Six looser comparisons were from 56% too low to 31% too high, and four disputed or doubtful measurements were missed by factors of 2 to 9.", "known_errors": "Cells' barriers scatter by a median 21% of their mean. A missed chain leaves a barrier too high, and a missed site too low. Searched twice as hard from another seed, 11 barriers under 2.8 eV moved by a mean of 7% (37% at worst). Higher ones are usually too high: 11 moved by a mean of 12% (39% at worst), mostly downwards. The RPA, at r²SCAN's structures, differed from 113 full shells' barriers by a mean of 4%, and VASP's r²SCAN from 14 barriers by 1%. In cells four times as large, 9 barriers at charge +1 moved by a mean of 1.4%, and 3 other saddles weren't found again. Real films have rarer and deeper traps, and other defects, than a few small cells do.", "film_alone": {"atoms_in_a_cell": {"Al": 48, "N": 16, "O": 48}, "density_g_per_cm3": 3.19, "r²SCAN_permittivity_at_Γ_as_a_median_of_three_cells": {"static": 8.93, "optical": 3.19}, "gap_at_Γ_eV": {"r²SCAN": 3.8, "r²SCAN+rVV10": 3.74, "PBEsol": 3.14, "HSE06": 4.7, "DD-PBE0": 5.99}}, "definitions": "A cell's barrier is the highest top on the lowest chain of hops found that takes the guest from its lowest site to a site at least 10 Å away, and counts from the lowest site. The search, in r²SCAN, pulled the guest from the low sites in many directions, ran elastic bands between some of them, converged the saddles that mattered, and relaxed to both sides of each. The other methods were run only at the first site and r²SCAN's one or two highest tops, so they can miss their own highest. It's that atom's own barrier, with no field and no other defect. The charge is the whole cell's, and the barrier has no correction for its images. The film's strain energy is that of its atoms as they stand, with the guest taken away, over the untouched film. Its lasting change compares the last site with the first, each emptied and relaxed. Two of the film's atoms count as bonded up to 0.33 Å over their covalent radii's sum, unless both are Si, Ge, B or P and they share two or more N, O or C neighbours. A bond is listed as broken or made only if their distance also changes by over 0.5 Å, and a metal's contacts with metals, Si or Ge aren't listed.", "this_charge's_mean_energy_over_the_stablest_at_mid-gap_eV": {"r²SCAN": 0.0, "HSE06": 0.0}, "mean_barrier_eV": {"r²SCAN+rVV10": 4.74, "PBEsol": 4.35, "HSE06": 4.6, "DD-PBE0": 4.64}, "methods_spread_percent_of_r²SCAN's": 8, "methods_agree_on_the_cells'_order": true, "rates": {"about": "log₁₀ of the rate a second of such a move, from each method's mean barrier, with an assumed prefactor of 10¹³ a second, no field, and the film and the charge unchanged. An error of 0.2 eV is 1.5 powers of ten at 400 °C.", "100 °C": {"r²SCAN": -50.6, "r²SCAN+rVV10": -51.0, "PBEsol": -45.8, "HSE06": -49.1, "DD-PBE0": -49.7, "r²SCAN's_slowest_and_fastest_cells": [-62.2, -39.1]}, "400 °C": {"r²SCAN": -22.3, "r²SCAN+rVV10": -22.5, "PBEsol": -19.6, "HSE06": -21.4, "DD-PBE0": -21.7, "r²SCAN's_slowest_and_fastest_cells": [-28.7, -15.9]}}, "by_cell": {"cell 1": {"search": "3 paths that a learned potential proposed, 239 pulls and 14 bands met 102 sites and 28 converged saddles, in 8,945 force calls, of which the last 4,868 gained little or nothing.", "barrier_eV": {"r²SCAN": 3.86, "r²SCAN+rVV10": 3.89, "PBEsol": 3.71, "HSE06": 3.81, "DD-PBE0": 3.83, "r²SCAN in VASP 6.6.1": 3.84}, "r²SCAN": {"lowest_site": {"film's_bonds_changed": {"broken": {"Al–O": 7}, "made": {"Al–O": 4}}, "neighbours_Å": "O 2.27, O 2.29, O 2.42, O 2.49, O 2.51, O 2.57, O 2.67, O 2.92, N 3.09", "guest's_Bader_charge_e": 2.14, "cell's_moment_μB": 0, "film's_strain_energy_eV": 5.68, "atoms_within_3.6_Å_of_the_guest_xyz": "O 1.17 1.92 0.34; O -2.23 0.39 -0.29; O 1.16 -0.55 -2.05; O -1.15 -1.98 -0.98; O -0.46 -1.90 1.58; O 2.10 -1.26 0.76; O -0.31 1.72 -2.02; O -1.40 1.57 2.03; Al 1.18 -1.52 2.24; N 1.02 0.29 2.90; Al 0.02 0.27 -3.08; Al -2.85 -1.23 -0.62; Al -0.23 -3.20 0.08; Al 1.09 2.76 -1.25; Al 1.69 1.83 2.05; Al -2.65 1.71 0.79; Al 1.95 -2.09 -2.09"}, "highest_top": {"distance_from_the_lowest_site_Å": 6.6, "film's_bonds_changed_since_then": {"broken": {"Al–O": 6, "Al–N": 3}, "made": {"Al–O": 11}}, "neighbours_Å": "N 2.23, N 2.34, O 2.48, O 2.51, N 2.52, O 2.73, N 3.14", "guest's_Bader_charge_e": 1.92, "cell's_moment_μB": 0, "film's_strain_energy_eV": 7.94, "atoms_within_3.6_Å_of_the_guest_xyz": "N -2.05 0.84 0.23; N 1.74 1.17 1.03; O -0.52 -2.08 1.24; O -1.04 -0.01 -2.29; N 0.04 -2.04 -1.48; O 2.02 -1.68 0.74; Al 0.71 -2.69 0.15; Al 2.09 -0.37 1.97; Al 0.52 -0.79 -2.77; Al -1.38 2.52 0.60; Al -1.85 -1.74 -1.77; N 1.20 2.31 -1.75; Al -2.57 0.96 -1.59; Al 2.19 2.38 -0.23; O -0.58 2.40 2.17; Al 1.05 1.85 2.55; O 2.24 -0.22 -2.51; N 1.09 0.18 3.41"}, "hops": [{"top_eV": 3.62, "neighbours_at_the_top_Å": "O 2.16, O 2.25, O 2.43, N 2.71, O 2.79, O 3.01, O 3.12, O 3.20, O 3.25", "next_site_eV": 1.42, "neighbours_there_Å": "O 2.20, O 2.28, O 2.31, O 2.51, O 2.61, O 2.78, O 2.83", "guest_moves_Å": 2.6, "film's_largest_move_Å": 1.6}, {"top_eV": 2.22, "neighbours_at_the_top_Å": "O 2.18, O 2.27, O 2.35, O 2.40, N 2.45", "next_site_eV": 1.59, "neighbours_there_Å": "O 2.24, O 2.38, O 2.43, N 2.44, O 2.61, O 2.65, Al 2.86, O 2.95", "guest_moves_Å": 2.6, "film's_largest_move_Å": 0.7}, {"top_eV": 2.15, "neighbours_at_the_top_Å": "O 2.19, N 2.30, O 2.43, O 2.50, O 2.62, O 2.82, O 2.92", "next_site_eV": 0.52, "neighbours_there_Å": "O 2.25, N 2.30, O 2.32, N 2.72, O 2.81, O 2.84, O 3.00, N 3.14", "guest_moves_Å": 2.9, "film's_largest_move_Å": 1.9, "lesser_sites_passed": 4}, {"top_eV": 1.38, "neighbours_at_the_top_Å": "O 2.26, N 2.37, O 2.43, N 2.48, O 2.69, O 2.84, N 3.11, N 3.22, O 3.22", "next_site_eV": 0.78, "neighbours_there_Å": "O 2.29, N 2.38, O 2.45, N 2.46, O 2.69, O 3.00, N 3.17, N 3.25, O 3.25", "guest_moves_Å": 0.3, "film's_largest_move_Å": 1.2, "lesser_sites_passed": 2}, {"top_eV": 3.86, "neighbours_at_the_top_Å": "N 2.23, N 2.34, O 2.48, O 2.51, N 2.52, O 2.73, N 3.14", "next_site_eV": 0.42, "neighbours_there_Å": "O 2.29, N 2.42, N 2.50, O 2.58, N 2.59, O 2.65, N 3.06, N 3.08, Al 3.34", "guest_moves_Å": 4.5, "film's_largest_move_Å": 2.4, "lesser_sites_passed": 3}, {"top_eV": 3.57, "neighbours_at_the_top_Å": "O 2.13, N 2.39, O 2.50, O 2.58, O 2.75, Al 2.79, O 2.81, O 2.89, N 3.09, O 3.17", "next_site_eV": 2.39, "neighbours_there_Å": "O 2.23, O 2.38, O 2.40, O 2.45, O 2.52, N 2.71, O 3.09, O 3.14", "guest_moves_Å": 3.1, "film's_largest_move_Å": 2.6, "lesser_sites_passed": 5}], "film's_bonds_changed_at_the_end": {"broken": {"Al–O": 6}, "made": {"Al–O": 9, "Al–N": 1}}, "lasting_change_in_the_film_eV": -1.84}}, "cell 2": {"search": "11 paths that a learned potential proposed, 274 pulls and 13 bands met 128 sites and 51 converged saddles, in 13,258 force calls, of which the last 4,813 gained little or nothing.", "barrier_eV": {"r²SCAN+rVV10": 5.59, "PBEsol": 4.99, "HSE06": 5.39, "DD-PBE0": 5.46}, "r²SCAN": {"lowest_site": {"film's_bonds_changed": {"broken": {"Al–O": 9, "Al–N": 1}, "made": {"Al–O": 8}}, "neighbours_Å": "O 2.31, N 2.34, O 2.44, O 2.48, O 2.48, O 2.56, O 2.75, N 3.36", "guest's_Bader_charge_e": 2.11, "cell's_moment_μB": 0, "highest_filled_level": {"over_the_film's_valence_edge_eV": -0.96, "share_on_the_guest": 0.04}, "film's_strain_energy_eV": 5.79, "atoms_within_3.6_Å_of_the_guest_xyz": "O -2.04 1.06 0.28; N 0.54 -2.22 0.50; O -0.07 2.40 0.44; O 1.58 1.39 -1.32; O 1.48 -0.04 2.00; O -1.67 -0.86 -1.73; O 0.94 -1.40 -2.16; Al 0.31 2.53 -1.33; Al 1.81 -2.20 -0.85; Al 1.28 -1.79 2.17; O -0.87 1.89 -2.43; Al -3.22 -0.18 0.05; O -0.55 -1.26 3.00; Al -1.23 0.22 -3.09; O 3.12 -0.95 -0.69; N -2.71 -1.88 0.64; Al -1.85 2.68 1.01; Al -1.98 -2.55 -1.14; Al 3.00 0.51 -1.74; Al 1.46 1.46 2.87"}, "highest_top": {"distance_from_the_lowest_site_Å": 7.4, "film's_bonds_changed_since_then": {"broken": {"Al–O": 12, "Al–N": 1}, "made": {"Al–O": 14, "Al–N": 2}}, "neighbours_Å": "O 2.14, O 2.16, O 2.36, O 2.47, O 3.28, N 3.29", "guest's_Bader_charge_e": 2.12, "cell's_moment_μB": 0, "film's_strain_energy_eV": 7.96, "atoms_within_3.6_Å_of_the_guest_xyz": "O -2.02 -0.64 -0.31; O 1.50 -1.53 -0.21; O 1.57 1.42 1.04; O -1.35 2.04 0.33; Al -2.67 1.02 -0.55; Al 0.26 2.87 0.72; Al 3.07 0.54 0.34; Al 0.73 -2.82 -1.19; Al -2.16 -1.76 -1.62; O -1.17 -0.18 3.06; N -0.52 -2.20 -2.39; Al 1.94 -2.40 1.32; O 2.99 0.36 -1.52; O 2.98 -0.77 1.55; N 0.84 3.36 -0.98"}, "hops": [{"top_eV": 4.89, "top_is": "the highest point of a pull or a band, as no saddle converged", "neighbours_at_the_top_Å": "O 2.18, O 2.27, O 2.36, O 2.38, O 2.97, N 3.00, N 3.10, O 3.29", "next_site_eV": 0.0, "neighbours_there_Å": "O 2.30, N 2.34, O 2.43, O 2.46, O 2.47, O 2.55, O 3.17, O 3.20, N 3.33", "guest_moves_Å": 0.1, "film's_largest_move_Å": 0.5}, {"top_eV": 2.67, "neighbours_at_the_top_Å": "O 2.34, O 2.41, O 2.48, O 2.49, O 2.59, N 2.73, O 2.79", "next_site_eV": 0.63, "neighbours_there_Å": "O 2.37, O 2.47, O 2.51, O 2.65, N 2.72, O 2.76, O 2.85, O 2.89, O 2.91, N 3.20", "guest_moves_Å": 2.2, "film's_largest_move_Å": 1.8, "lesser_sites_passed": 4}, {"top_eV": 5.29, "neighbours_at_the_top_Å": "O 2.17, O 2.40, O 2.44, O 2.45, N 2.77, O 2.84, O 3.08, N 3.09, O 3.30", "next_site_eV": 1.7, "neighbours_there_Å": "O 2.27, O 2.38, N 2.43, O 2.56, O 2.57, O 2.72, Al 2.80, N 2.92", "guest_moves_Å": 4.9, "film's_largest_move_Å": 1.5, "lesser_sites_passed": 1}, {"top_eV": 3.67, "neighbours_at_the_top_Å": "O 2.25, O 2.33, N 2.37, O 2.47, O 2.58, N 2.82, O 2.92, O 3.12", "next_site_eV": 1.62, "neighbours_there_Å": "O 2.24, O 2.25, O 2.37, O 2.55, O 2.73, O 2.75, O 2.76", "guest_moves_Å": 4.8, "film's_largest_move_Å": 2.3, "lesser_sites_passed": 8}, {"neighbours_at_the_top_Å": "O 2.14, O 2.16, O 2.36, O 2.47, O 3.28, N 3.29", "next_site_eV": 0.63, "neighbours_there_Å": "O 2.37, O 2.47, O 2.51, O 2.65, N 2.72, O 2.76, O 2.85, O 2.89, O 2.91, N 3.20", "guest_moves_Å": 3.7, "film's_largest_move_Å": 2.3, "lesser_sites_passed": 1}, {"top_eV": 2.67, "neighbours_at_the_top_Å": "O 2.34, O 2.41, O 2.48, O 2.49, O 2.59, N 2.73, O 2.79", "next_site_eV": 0.33, "neighbours_there_Å": "O 2.28, N 2.33, O 2.44, O 2.45, O 2.46, O 2.58, O 3.22, N 3.27", "guest_moves_Å": 2.2, "film's_largest_move_Å": 1.8, "lesser_sites_passed": 3}], "film's_bonds_changed_at_the_end": {"broken": {"Al–O": 3}, "made": {"Al–O": 3}}, "lasting_change_in_the_film_eV": 0.03}}}, "run_times": ["further relaxations at one charge, in r²SCAN at the searches' cutoff, in our DFT code, 2 runs (113 atoms): 453 to 1,055 s each on 8 vCPUs (AMD EPYC, AMD EPYC 9755).", "a stretch of the search for hops, in r²SCAN at the searches' cutoff, in our DFT code, 5 runs (113 atoms): 3,740 to 8,000 s each on 16 vCPUs (AMD EPYC, AMD EPYC 9755, Intel Xeon).", "searches for saddles and their ends with a learned potential, and not DFT, 4 runs (113 atoms): 438 to 581 s each on one shared H100.", "saddles from proposed paths, in r²SCAN at the searches' cutoff, in our DFT code, 2 runs (113 atoms): 2,367 to 12,016 s each on 8 vCPUs (Intel Xeon).", "bands that could complete a lower chain, in r²SCAN at the searches' cutoff, in our DFT code, 2 runs (113 atoms): 21 to 52 s each on one H100.", "single points in r²SCAN, with the search for lower states, in our DFT code, 8 runs (112 to 113 atoms): 76 to 362 s each on 8 vCPUs (AMD EPYC, AMD EPYC 9755, Intel Xeon).", "single points in r²SCAN, then r²SCAN+rVV10, then PBEsol, with the search for lower states, in our DFT code, 4 runs (113 atoms): 66 to 183 s each on 8 vCPUs (AMD EPYC, AMD EPYC 9755, Intel Xeon).", "single points in HSE06, then DD-PBE0, with the search for lower states, in our DFT code, 4 runs (113 atoms): 14 to 15 s each on one H100.", "relaxations of the film with the guest taken out, in r²SCAN at the searches' cutoff, in our DFT code, 2 runs (112 atoms): 918 to 978 s each on 4 vCPUs (Intel Xeon)."]}